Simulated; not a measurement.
{"formula": "LaCrTaO6", "space_group": "P-31c", "property": "Bader charges", "method": {"name": "r²SCAN+U (U = 1 eV on Cr), with Bader's analysis of the density", "program": "our DFT code", "known_error": "In our tests on over 100 crystals, our DFT code's and VASP's mean charges of an element differed by 0.01 e in the median, and by about 0.3 e at most, in perchlorates, where our DFT code's match a calculation with all the electrons."}, "notes": ["A Bader charge is not an oxidation state: in a salt it's usually smaller, and in an alloy it also counts how the atoms share the space.", "Our own script averages the atoms' charges, and gives any maximum of the density on a bond between two like atoms of a non-metal or metalloid to those atoms.", "The values leave out spin–orbit coupling.", "The remaining notes are on the crystal's structure and ground state.", "r²SCAN+U can choose the wrong magnetic order, or give one to a crystal that really has none."], "values": {"mean_charges_e": {"La": 2.31, "Cr": 2.1, "Ta": 3.0, "O": -1.23}, "mean_basin_volumes_Å3": {"La": 19.1, "Cr": 6.7, "Ta": 9.0, "O": 14.1}}, "structure": {"cell": {"a": 5.148, "c": 10.386}, "sites": [["La", "2b", 0, 0, 0], ["Cr", "2c", "1/3", "2/3", 0.25], ["Ta", "2d", "2/3", "1/3", 0.25], ["O", "12i", 0.0095, 0.3772, 0.1461]], "relaxed_in": "r²SCAN+U (U = 1 eV on Cr)", "starting_structure": "a calculated one from the Open Quantum Materials Database"}, "ground_state": {"method": "r²SCAN+U", "program": "our DFT code", "energy_above_hull_meV_per_atom": 64, "magnetic_order": "ferromagnetic"}, "notes_on_the_results": {"notes": ["The remaining notes are on the crystal's structure and ground state.", "In our tests on oxides of tetravalent or pentavalent Cr, so narrow a gap in r²SCAN with a U was typically a quarter of HSE06's. So it may be several times too narrow, though the only one that we could set against measurement was too wide."]}, "run_times": {"this_property": ["Our DFT code, r²SCAN+U single point with Bader charges (18 atoms, 196 k-points, spin-polarised): 21 s on 16 vCPUs (AMD EPYC)."]}}